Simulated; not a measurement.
{"material": "amorphous Ti₀.₈Hf₀.₂O₂ on monolayer WSe₂", "family": "amorphous insulators on monolayer channels", "design": {"channel": "WSe2", "host": "Ti", "guest": "Hf", "share": 0.2, "nitrogen": 0}, "what": "one periodic stack of amorphous Ti₀.₈Hf₀.₂O₂ and monolayer WSe₂, with two interfaces", "formula": "Hf8Ti32W12H8O84Se24", "method": "A stack is periodic, with one perfect trigonal prismatic sheet of 12 formula units between the two faces of a film of the insulator. The film was melted and quenched alone by the learned potential PET-MAD, with every mass set to 25 u, and four hydrogens on each face, which extra anions balance (two H₂O in an oxide). Restraints kept it within 21 Å, the anions apart, and each hydrogen on an anion near its face. That potential, with D3's dispersion, laid the sheet on the film and set the stack's height. Then r²SCAN+rVV10 relaxed its atoms for up to about eight steps at Γ, and r²SCAN at one other k-point lined up the sheet and the film's middle by the potentials at their atoms. The insulator's edges are medians over 6 cells of the glass alone, which PET-MAD quenched and r²SCAN relaxed. They are from PBE0 with 1/ε∞ of exact exchange, in one snapshot of PET-MAD's zero-point and 300 K vibrations. The sheet is cut from the 2H crystal, as r²SCAN+rVV10 relaxes that. Its edges are the free sheet's in HSE06, each moved as spin–orbit coupling moves r²SCAN's. The code is our DFT code, but for the crystal, the spin–orbit shifts and the glass's ε∞, which are VASP's.", "check_against_measurements": {"summary": "This method failed its check, against 20 barriers for holes by photoemission on MoS₂ and WS₂ of one or more layers. A change of insulator was 1.31 eV off (root mean square), where 0.5 was allowed and predicting no change gives 1.28. The values were 1.0 eV off, and the worst, one each of TiO₂ and ZnO, 2.5 eV. Three changes of channel on silica were 0.95 eV off, against 0.57. Six conduction edges by internal photoemission were from 0.4 eV too low to 1.4 eV too high. These figures are from before hydrogen was tethered to the anions in the melt. The channel's gap, which the barrier for electrons subtracts, is unchecked, as are the density, the permittivity and the bonds.", "properties": {}}, "caveats": ["The barriers rest on the dipoles of the film's faces, which the potential and the assumed amount of hydrogen set, and the standard errors leave that out. The potential feels no long-range field, and nothing keeps a film unpolarised. So a stack's barriers are for the film's middle, between faces whose own can differ by 2 eV. An insulator that is grown on a sheet may meet it quite differently, and its screening of the sheet's gap isn't included.", "A stack has a gap if r²SCAN gives it over 0.3 eV at its one k-point. The others are averaged in, and the mean is unsound if they are the majority.", "By our own rule, a cell is partly crystallised if its cations' strongest Bragg peak is over half a perfect crystal's. Glassy ones have 0.15 to 0.4 of it, and some lie between.", "The hybrid's gaps of these glasses can miss those of real films by about 2 eV either way. Silica's is 9.9 eV against a measured 8.9 (Afanas'ev and Stesmans, 2000).", "The quick quench leaves defects in some films, such as molecules of water, or silicon with under four anions."], "this_stack": {"electron_barrier_ev": 0.34, "hole_barrier_ev": 2.704, "r2scan_gap_at_one_k_point_ev": 1.69}, "mean_of_all_stacks": {"electron_barrier_ev": -0.067, "hole_barrier_ev": 3.11, "percent_with_a_gap": 100.0}, "partly_crystallised": false, "strongest_bragg_peak_of_the_cations": 0.25, "closest_pair_across_without_hydrogen": {"atoms": "Se–O", "angstrom": 3.19}, "hydrogens_on_no_anion": 0, "oxygens_with_two_or_more_hydrogens": 0, "quench_ps": 14.4, "structure_from_learned_potential": {"lattice_angstrom": [[11.424, 0.0, 0.0], [-5.712, 9.894, 0.0], [0.0, 0.0, 24.054]], "sites_fractional": [["W", 0.1636, 0.6723, 0.0725], ["Se", 0.8299, 0.3382, 0.0036], ["Se", 0.8305, 0.339, 0.1422], ["W", 0.3311, 0.0051, 0.0725], ["Se", 0.9966, 0.6715, 0.0033], ["Se", 0.9972, 0.6725, 0.1415], ["W", 0.1635, 0.1729, 0.0719], ["Se", 0.8289, 0.8377, 0.004], ["Se", 0.8314, 0.8392, 0.1423], ["W", 0.3286, 0.5034, 0.0736], ["Se", 0.996, 0.1716, 0.0033], ["Se", 0.9981, 0.1732, 0.1416], ["W", 0.4972, 0.8389, 0.0738], ["Se", 0.1641, 0.5053, 0.0037], ["Se", 0.1625, 0.5063, 0.1417], ["W", 0.4979, 0.3381, 0.0726], ["Se", 0.1637, 0.0048, 0.0032], ["Se", 0.163, 0.0065, 0.14], ["W", 0.6649, 0.6711, 0.074], ["Se", 0.3312, 0.3393, 0.0034], ["Se", 0.3306, 0.3369, 0.1414], ["W", 0.8303, 0.0053, 0.0731], ["Se", 0.4975, 0.6701, 0.0065], ["Se", 0.4961, 0.6708, 0.1427], ["W", 0.6639, 0.1721, 0.0733], ["Se", 0.3317, 0.8382, 0.0037], ["Se", 0.3299, 0.8385, 0.142], ["W", 0.8299, 0.5048, 0.0728], ["Se", 0.4979, 0.1715, 0.0035], ["Se", 0.4965, 0.1712, 0.1422], ["W", 0.9959, 0.838, 0.0723], ["Se", 0.6642, 0.5058, 0.0036], ["Se", 0.6637, 0.5038, 0.1426], ["W", 0.9966, 0.339, 0.0727], ["Se", 0.6631, 0.0046, 0.0043], ["Se", 0.664, 0.0056, 0.1426], ["Ti", 0.5774, 0.6409, 0.3789], ["O", 0.5306, 0.7878, 0.6929], ["O", 0.3343, 0.2022, 0.3165], ["Ti", 0.9079, 0.8521, 0.3242], ["O", 0.5845, 0.5687, 0.4449], ["O", 0.2046, 0.8959, 0.2523], ["O", 0.5623, 0.3182, 0.4229], ["O", 0.2248, 0.8299, 0.3493], ["Ti", 0.7161, 0.8712, 0.7007], ["Ti", 0.2305, 0.1778, 0.3819], ["O", 0.2212, 0.4542, 0.468], ["Ti", 0.7428, 0.1277, 0.6328], ["O", 0.5843, 0.8026, 0.5217], ["O", 0.4679, 0.4166, 0.7566], ["O", 0.5796, 0.9693, 0.6121], ["Ti", 0.8209, 0.8228, 0.8049], ["O", 0.7785, 0.8483, 0.6293], ["Ti", 0.0702, 0.7423, 0.3001], ["O", 0.8022, 0.6727, 0.5654], ["O", 0.1825, 0.381, 0.58], ["O", 0.2635, 0.5534, 0.6894], ["Hf", 0.4936, 0.1167, 0.4489], ["Ti", 0.4267, 0.2676, 0.6977], ["Ti", 0.3624, 0.7315, 0.7176], ["O", 0.1678, 0.1549, 0.5584], ["O", 0.5865, 0.3607, 0.5323], ["O", 0.0702, 0.5599, 0.641], ["Ti", 0.28, 0.0713, 0.573], ["O", 0.0107, 0.5677, 0.2833], ["Ti", 0.3097, 0.0328, 0.3129], ["Ti", 0.9798, 0.685, 0.7456], ["Ti", 0.4475, 0.8571, 0.5688], ["Ti", 0.7655, 0.4, 0.4177], ["O", 0.9075, 0.9286, 0.864], ["O", 0.9301, 0.2714, 0.2743], ["O", 0.0418, 0.1232, 0.6633], ["O", 0.6793, 0.4002, 0.8117], ["O", 0.6839, 0.233, 0.6655], ["Ti", 0.2277, 0.3277, 0.5105], ["O", 0.8634, 0.8499, 0.4945], ["O", 0.0621, 0.5871, 0.7526], ["Hf", 0.139, 0.762, 0.6222], ["O", 0.9781, 0.7543, 0.3662], ["O", 0.4183, 0.1758, 0.6197], ["O", 0.6872, 0.8749, 0.7857], ["O", 0.7623, 0.0169, 0.461], ["O", 0.2832, 0.8056, 0.6798], ["O", 0.7823, 0.5086, 0.7202], ["O", 0.1296, 0.25, 0.3693], ["O", 0.403, 0.4363, 0.536], ["O", 0.8172, 0.5538, 0.4606], ["Hf", 0.5005, 0.8989, 0.3269], ["Ti", 0.2985, 0.5376, 0.3069], ["Hf", 0.0833, 0.9818, 0.6987], ["Ti", 0.3166, 0.4484, 0.7335], ["O", 0.886, 0.2278, 0.3748], ["O", 0.864, 0.1021, 0.5739], ["O", 0.9552, 0.4585, 0.4054], ["O", 0.7053, 0.2095, 0.5644], ["O", 0.3588, 0.4061, 0.6626], ["O", 0.0127, 0.198, 0.4763], ["Ti", 0.14, 0.8905, 0.4054], ["O", 0.8868, 0.9815, 0.3773], ["O", 0.766, 0.389, 0.3406], ["O", 0.3672, 0.1053, 0.5083], ["O", 0.5231, 0.2177, 0.7386], ["O", 0.1034, 0.8593, 0.7544], ["Ti", 0.9373, 0.0076, 0.4527], ["Ti", 0.9188, 0.696, 0.5038], ["Ti", 0.6476, 0.5403, 0.7752], ["O", 0.3295, 0.053, 0.3971], ["O", 0.4603, 0.0311, 0.2929], ["O", 0.6311, 0.6538, 0.8269], ["Ti", 0.6166, 0.302, 0.5972], ["Hf", 0.0427, 0.4259, 0.7092], ["Ti", 0.5255, 0.7471, 0.8174], ["O", 0.9608, 0.3859, 0.5164], ["O", 0.5768, 0.6208, 0.6021], ["O", 0.1053, 0.0334, 0.4383], ["O", 0.3225, 0.2884, 0.4485], ["O", 0.5, 0.9644, 0.5008], ["Hf", 0.8244, 0.1933, 0.5072], ["O", 0.0176, 0.6466, 0.5545], ["O", 0.5256, 0.9859, 0.4013], ["O", 0.8623, 0.3179, 0.7506], ["O", 0.8564, 0.6802, 0.8014], ["O", 0.9474, 0.3067, 0.6362], ["O", 0.4263, 0.5169, 0.343], ["O", 0.6842, 0.6645, 0.7162], ["O", 0.2463, 0.4188, 0.2479], ["O", 0.1432, 0.4809, 0.3465], ["Hf", 0.0696, 0.364, 0.417], ["O", 0.6926, 0.9965, 0.3059], ["O", 0.8968, 0.9118, 0.7387], ["O", 0.507, 0.7824, 0.8884], ["O", 0.1374, 0.9437, 0.6234], ["O", 0.9483, 0.7823, 0.2649], ["O", 0.9571, 0.7226, 0.669], ["Ti", 0.7153, 0.3261, 0.736], ["Ti", 0.7106, 0.7723, 0.563], ["O", 0.7104, 0.2336, 0.4524], ["O", 0.4198, 0.8344, 0.7878], ["Ti", 0.954, 0.4634, 0.5842], ["O", 0.7293, 0.7225, 0.3372], ["O", 0.3835, 0.7162, 0.2909], ["Ti", 0.0427, 0.2003, 0.6029], ["O", 0.5852, 0.4051, 0.651], ["O", 0.0847, 0.8046, 0.4703], ["Ti", 0.932, 0.4132, 0.3265], ["O", 0.5405, 0.7768, 0.3942], ["O", 0.3669, 0.6728, 0.5867], ["O", 0.2572, 0.143, 0.7167], ["O", 0.3875, 0.6055, 0.7797], ["O", 0.3, 0.8885, 0.5729], ["O", 0.8, 0.4586, 0.6059], ["O", 0.1202, 0.9926, 0.3406], ["O", 0.9348, 0.0112, 0.2747], ["Ti", 0.5029, 0.4009, 0.4756], ["Ti", 0.8643, 0.1007, 0.325], ["Ti", 0.3787, 0.52, 0.6017], ["O", 0.1429, 0.3446, 0.749], ["Ti", 0.5865, 0.8948, 0.4568], ["O", 0.7661, 0.0445, 0.6928], ["Hf", 0.7433, 0.5976, 0.6468], ["H", 0.0127, 0.3035, 0.253], ["H", 0.1521, 0.9188, 0.2277], ["H", 0.2626, 0.3445, 0.2542], ["H", 0.9113, 0.9927, 0.2359], ["H", 0.7631, 0.4475, 0.8322], ["H", 0.5275, 0.7434, 0.92], ["H", 0.9184, 0.0177, 0.8655], ["H", 0.4457, 0.9286, 0.7871]]}, "structure_after_r2scan": {"lattice_angstrom": [[11.424, 0.0, 0.0], [-5.712, 9.894, 0.0], [0.0, 0.0, 24.054]], "sites_fractional": [["W", 0.0865, 0.6228, 0.0733], ["Se", 0.7531, 0.2895, 0.004], ["Se", 0.7535, 0.2899, 0.1435], ["W", 0.2538, 0.9558, 0.0729], ["Se", 0.9196, 0.6224, 0.0037], ["Se", 0.92, 0.6232, 0.1428], ["W", 0.0871, 0.1234, 0.0725], ["Se", 0.7524, 0.7891, 0.0035], ["Se", 0.7535, 0.7892, 0.1433], ["W", 0.2517, 0.4546, 0.0739], ["Se", 0.9188, 0.1225, 0.0039], ["Se", 0.9204, 0.1227, 0.1423], ["W", 0.42, 0.79, 0.0737], ["Se", 0.0861, 0.4557, 0.0041], ["Se", 0.0859, 0.4565, 0.1432], ["W", 0.4201, 0.2896, 0.073], ["Se", 0.0864, 0.9554, 0.0034], ["Se", 0.086, 0.9567, 0.141], ["W", 0.5875, 0.6231, 0.0737], ["Se", 0.2536, 0.29, 0.0034], ["Se", 0.2531, 0.2879, 0.1425], ["W", 0.7525, 0.9549, 0.0735], ["Se", 0.4186, 0.6212, 0.0055], ["Se", 0.4196, 0.6225, 0.143], ["W", 0.5873, 0.1231, 0.0738], ["Se", 0.2537, 0.789, 0.0037], ["Se", 0.2529, 0.7889, 0.1428], ["W", 0.7534, 0.4559, 0.0735], ["Se", 0.4209, 0.1228, 0.0038], ["Se", 0.42, 0.1232, 0.1425], ["W", 0.9185, 0.7887, 0.073], ["Se", 0.5873, 0.4566, 0.0039], ["Se", 0.5864, 0.4556, 0.143], ["W", 0.9194, 0.2899, 0.0736], ["Se", 0.5868, 0.9566, 0.0043], ["Se", 0.5867, 0.956, 0.1434], ["Ti", 0.6015, 0.6658, 0.3799], ["O", 0.5496, 0.7967, 0.6909], ["O", 0.3637, 0.243, 0.3168], ["Ti", 0.9314, 0.8779, 0.3248], ["O", 0.6064, 0.5939, 0.4462], ["O", 0.2449, 0.9501, 0.2502], ["O", 0.587, 0.3454, 0.4176], ["O", 0.2706, 0.8732, 0.3458], ["Ti", 0.735, 0.8778, 0.7016], ["Ti", 0.2575, 0.2051, 0.3811], ["O", 0.2543, 0.4706, 0.4708], ["Ti", 0.7698, 0.1362, 0.6305], ["O", 0.5963, 0.813, 0.524], ["O", 0.484, 0.417, 0.7534], ["O", 0.5996, 0.9892, 0.6146], ["Ti", 0.8367, 0.8209, 0.8042], ["O", 0.8028, 0.8518, 0.6308], ["Ti", 0.1113, 0.7918, 0.2962], ["O", 0.8115, 0.6779, 0.5611], ["O", 0.2055, 0.3891, 0.5799], ["O", 0.2863, 0.558, 0.6854], ["Hf", 0.5134, 0.1433, 0.4555], ["Ti", 0.439, 0.2668, 0.6913], ["Ti", 0.3804, 0.7361, 0.7157], ["O", 0.1974, 0.1652, 0.5595], ["O", 0.5802, 0.3191, 0.5229], ["O", 0.0762, 0.553, 0.6346], ["Ti", 0.2946, 0.0731, 0.5722], ["O", 0.0563, 0.6169, 0.2806], ["Ti", 0.349, 0.0769, 0.312], ["Ti", 0.9981, 0.6887, 0.7426], ["Ti", 0.4735, 0.8699, 0.5702], ["Ti", 0.7799, 0.4166, 0.4128], ["O", 0.9215, 0.9173, 0.865], ["O", 0.9595, 0.302, 0.2952], ["O", 0.049, 0.114, 0.6555], ["O", 0.6948, 0.3983, 0.8074], ["O", 0.7052, 0.2452, 0.6599], ["Ti", 0.2547, 0.3393, 0.5123], ["O", 0.8948, 0.8677, 0.4979], ["O", 0.083, 0.5919, 0.7475], ["Hf", 0.1556, 0.7572, 0.6172], ["O", 0.0178, 0.7884, 0.3629], ["O", 0.4414, 0.1765, 0.6169], ["O", 0.7027, 0.8748, 0.785], ["O", 0.7819, 0.0158, 0.4627], ["O", 0.2947, 0.8029, 0.6778], ["O", 0.7946, 0.5101, 0.7151], ["O", 0.1593, 0.2841, 0.3751], ["O", 0.4327, 0.4482, 0.5384], ["O", 0.8311, 0.5661, 0.4585], ["Hf", 0.5073, 0.9226, 0.3341], ["Ti", 0.3248, 0.5676, 0.3098], ["Hf", 0.0926, 0.9763, 0.693], ["Ti", 0.3347, 0.4506, 0.7314], ["O", 0.9135, 0.2265, 0.4045], ["O", 0.8717, 0.101, 0.5703], ["O", 0.9756, 0.4814, 0.4035], ["O", 0.7691, 0.2558, 0.5631], ["O", 0.3765, 0.4066, 0.6613], ["O", 0.0449, 0.2081, 0.4888], ["Ti", 0.1767, 0.9234, 0.4056], ["O", 0.9175, 0.9962, 0.3829], ["O", 0.7988, 0.422, 0.3357], ["O", 0.3531, 0.0754, 0.504], ["O", 0.5388, 0.221, 0.7321], ["O", 0.1201, 0.8622, 0.7509], ["Ti", 0.9697, 0.0254, 0.4581], ["Ti", 0.9397, 0.7073, 0.5017], ["Ti", 0.6629, 0.541, 0.7718], ["O", 0.3614, 0.0925, 0.396], ["O", 0.4996, 0.0725, 0.2969], ["O", 0.6488, 0.653, 0.824], ["Ti", 0.6387, 0.3083, 0.5954], ["Hf", 0.0616, 0.4297, 0.7047], ["Ti", 0.5414, 0.7449, 0.8173], ["O", 0.9916, 0.4003, 0.5072], ["O", 0.5957, 0.6361, 0.6033], ["O", 0.1368, 0.0557, 0.4399], ["O", 0.3552, 0.3065, 0.4503], ["O", 0.5543, 0.0096, 0.5092], ["Hf", 0.8475, 0.2037, 0.4982], ["O", 0.03, 0.6478, 0.5494], ["O", 0.5185, 0.99, 0.4113], ["O", 0.8809, 0.3234, 0.7443], ["O", 0.8722, 0.6781, 0.7977], ["O", 0.9703, 0.3059, 0.6326], ["O", 0.4526, 0.5419, 0.343], ["O", 0.6988, 0.6685, 0.7147], ["O", 0.2522, 0.4435, 0.253], ["O", 0.1759, 0.5212, 0.3534], ["Hf", 0.0979, 0.3981, 0.4223], ["O", 0.7109, 0.0289, 0.3266], ["O", 0.9138, 0.9145, 0.7385], ["O", 0.5285, 0.773, 0.8895], ["O", 0.1521, 0.9385, 0.6179], ["O", 0.9842, 0.8246, 0.2631], ["O", 0.9746, 0.7282, 0.6661], ["Ti", 0.7313, 0.3301, 0.7325], ["Ti", 0.7301, 0.785, 0.5636], ["O", 0.7289, 0.2538, 0.4501], ["O", 0.4374, 0.8352, 0.7868], ["Ti", 0.9554, 0.4525, 0.5777], ["O", 0.7562, 0.7449, 0.3384], ["O", 0.4092, 0.7449, 0.2928], ["Ti", 0.0555, 0.2004, 0.5967], ["O", 0.5997, 0.4122, 0.6435], ["O", 0.1022, 0.8162, 0.4652], ["Ti", 0.9741, 0.4693, 0.3256], ["O", 0.5591, 0.7968, 0.3963], ["O", 0.3871, 0.6831, 0.5878], ["O", 0.2692, 0.139, 0.7088], ["O", 0.4039, 0.6066, 0.7786], ["O", 0.3192, 0.8836, 0.5705], ["O", 0.8133, 0.4744, 0.6001], ["O", 0.1539, 0.0265, 0.3411], ["O", 0.9441, 0.0393, 0.2837], ["Ti", 0.5297, 0.4207, 0.4749], ["Ti", 0.8836, 0.1238, 0.342], ["Ti", 0.3967, 0.5299, 0.6029], ["O", 0.1597, 0.3481, 0.7454], ["Ti", 0.6042, 0.9119, 0.4605], ["O", 0.7879, 0.0521, 0.6914], ["Hf", 0.7599, 0.6074, 0.6436], ["H", 0.0408, 0.324, 0.2739], ["H", 0.1908, 0.9734, 0.2263], ["H", 0.2818, 0.3775, 0.2541], ["H", 0.9335, 0.041, 0.244], ["H", 0.7746, 0.4422, 0.8305], ["H", 0.4561, 0.7186, 0.9152], ["H", 0.9536, 0.0119, 0.8711], ["H", 0.4645, 0.9298, 0.7877]]}, "definitions": "The barrier for holes is the channel's valence edge less the insulator's, and that for electrons is the insulator's conduction edge less the channel's. By our own rule, the glass's valence edge passes over one filled level for every 20 anions, which in oxides usually puts it 0.2 to 0.7 eV under the highest, and with nitrogen can put it further. Its conduction edge passes over up to as many empty levels that are spread over fewer than ten atoms.", "run_times": ["r²SCAN and HSE06 on the channel in our DFT code, 2 runs (3 to 12 atoms): 24 to 45 s each on 16 vCPUs (AMD EPYC, Intel Xeon).", "melt, quench and vibrations of the glass with PET-MAD, 6 runs (105 atoms): 1,801 to 2,863 s each on 4 vCPUs (AMD EPYC).", "r²SCAN relaxation of the glass in our DFT code, 6 runs (105 atoms): 238 to 705 s each on 16 vCPUs (AMD EPYC, Intel Xeon).", "levels of the glass in our DFT code, once with HSE06 and twice with dielectric-dependent PBE0, 6 runs (105 atoms): 349 to 1,155 s each on 16 vCPUs (AMD EPYC, Intel Xeon).", "melt and quench of the film with PET-MAD, 16 runs (132 atoms): 1,188 to 2,340 s each on 4 vCPUs (AMD EPYC, Intel Xeon).", "relaxation of the sheet on the film with PET-MAD and D3, 16 runs (168 atoms): 568 to 807 s each on 4 vCPUs (AMD EPYC).", "r²SCAN+rVV10 relaxation of the stack in our DFT code, 16 runs (168 atoms): 85 to 200 s each on 16 vCPUs (AMD EPYC, Intel Xeon)."]}